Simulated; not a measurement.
{"material": "amorphous Sn₃₈Zn₃₇Ga₂₅ oxide", "family": "amorphous oxide semiconductors", "design": {"base": "Zn", "second": "Sn", "second_percent": 38, "third": "Ga", "third_percent": 25, "fourth": null, "fourth_percent": 0}, "nominal_atomic_percent": {"Ga": 9.98, "O": 60.08, "Sn": 15.17, "Zn": 14.77}, "method": "One cell of this glass, which learned potentials quenched from the melt and DFT then relaxed. One cell's values scatter about the glass's. Springs kept the hot anions from pairing. So fast a quench leaves more disorder than a real glass has, and the composition may really crystallise or unmix. VASP then calculated the cells in r²SCAN+rVV10 at one k-point, without spin. A cell counts as relaxed if no force is over 0.15 eV/Å. A learned potential proposes how the ions follow a strain or a field, and directions in which it slides are pinned. That can leave one cell's modulus a fifth too high. The moduli are Voigt's averages, an upper bound. Neighbours are counted within 1.32 times the cation's usual distance to its three nearest anions, and their means are over the cations. The mean bond length averages each kind of bond's median. The formation energy is from the elements' crystals and molecules, whose runs had their own cutoff and k-meshes, with no correction. The electrons' responses are plain r²SCAN's. ε∞ is from our DFT code, by perturbation theory on a 3×3×3 mesh, with the cells as VASP had relaxed them. The ions' part of κ is VASP's, with Born charges from a finite field at one k-point. The spectrum is VASP's, of independent electrons on a 3×3×3 mesh, with the empty bands raised by HSE06's shift. Tauc's line is fitted where α is 30,000 to 200,000 per cm, and no gap is given where it ends well below the cells' lowest transitions. The index is at 633 nm, from our DFT code's ε∞, with that spectrum's dispersion.", "check_against_measurements": {"summary": "Against measurements on dense films and bulk glasses of oxides and oxynitrides, this method's mean error, and its root-mean-square error in a change, were: density 1% low and 5% (45 cases); Young's modulus 18% low and 21% (29 cases); index 1% high and 3% (34 cases); dielectric constant κ 3% low and 37% (76 cases); Tauc gap 13% low and 23% (31 cases, and 1 with no value). Over amorphous materials of all sorts, they were 1% high and 2% for 50 bond lengths, and 1% high and 13% for 53 coordination numbers. No formation energy or thermal conductivity was compared. Those cases had ε∞ from VASP's finite field at one k-point, so the index and κ with our DFT code's ε∞ haven't been compared with measurements.", "properties": {"density": {"bar": "met", "least_change_taken_as_resolved": "12%"}, "Young's modulus": {"bar": "missed, with an error in a change of 21% (23% among films), against a bar of 11% and 64% for predicting no change", "least_change_taken_as_resolved": "26%"}, "refractive index": {"bar": "missed, with an error in a change of 4.1% among films, against a bar of 3.5% and 19% for predicting no change", "least_change_taken_as_resolved": "7%"}, "dielectric constant κ": {"bar": "missed, with an error in a change of 37% (45% among films), against a bar of 15% and 90% for predicting no change", "least_change_taken_as_resolved": "57%"}, "mean bond length": {"bar": "missed, with an error in a change of 2.7% among films, against a bar of 2% and 22% for predicting no change", "least_change_taken_as_resolved": "4%"}, "mean coordination number": {"bar": "missed, with an error in a change of 13% (15% among films), against a bar of 10% and 69% for predicting no change", "least_change_taken_as_resolved": "17%"}}}, "atoms_in_the_cell": {"Ga": 10, "O": 60, "Sn": 15, "Zn": 15}, "density_g_per_cm3": 6.088, "youngs_modulus_gpa": 91.342, "mean_coordination": 5.025, "mean_bond_length_angstrom": 2.005, "formation_energy_ev_per_atom": -1.756, "static_dielectric_constant": 18.584, "refractive_index": 2.083, "bulk_modulus_gpa": 112.72, "shear_modulus_gpa": 33.46, "electronic_dielectric_constant": 4.146, "hse06_gap_between_levels_at_gamma_ev": 2.664, "failures": [], "structure_from_the_learned_potential": {"cubic_cell_side_angstrom": 10.661, "positions_angstrom": {"Ga": [[8.012, 7.197, 10.154], [3.454, 8.244, 9.098], [6.98, 3.696, 4.849], [7.676, 9.284, 5.303], [8.655, 1.492, 10.381], [2.146, 5.225, 2.318], [2.601, 7.968, 2.891], [9.828, 4.045, 2.694], [0.127, 4.991, 10.384], [9.212, 9.323, 8.711]], "O": [[10.05, 1.738, 6.365], [6.629, 7.866, 6.021], [1.66, 1.262, 8.034], [1.517, 3.294, 6.194], [8.719, 9.809, 6.924], [5.172, 9.026, 0.964], [2.926, 1.93, 4.059], [6.114, 7.148, 2.891], [1.868, 0.891, 0.739], [7.178, 5.542, 4.896], [8.33, 3.067, 3.795], [7.245, 3.321, 6.694], [0.946, 8.386, 5.29], [10.397, 10.496, 2.695], [8.728, 2.672, 1.146], [9.671, 7.579, 9.359], [6.653, 3.601, 9.639], [8.273, 8.138, 1.221], [2.705, 9.763, 2.647], [1.653, 5.899, 6.629], [2.498, 9.196, 10.29], [4.227, 6.634, 9.581], [8.082, 0.462, 4.852], [1.483, 0.091, 5.389], [5.748, 2.33, 4.437], [0.0, 2.375, 3.241], [9.953, 4.455, 7.52], [9.916, 6.987, 6.482], [4.599, 6.011, 6.515], [8.997, 2.283, 8.743], [1.375, 6.061, 9.492], [2.479, 8.15, 7.552], [10.013, 4.937, 4.389], [2.991, 3.69, 1.802], [4.591, 1.331, 1.686], [3.624, 7.821, 4.526], [9.748, 10.628, 10.135], [0.356, 9.364, 8.136], [6.63, 6.204, 0.225], [4.407, 0.563, 9.785], [5.802, 3.561, 1.557], [6.368, 0.78, 7.359], [6.085, 9.593, 4.095], [0.795, 3.366, 9.799], [6.875, 0.992, 10.215], [7.823, 0.077, 1.902], [0.855, 7.283, 3.023], [4.62, 4.706, 4.249], [7.378, 6.085, 8.172], [3.937, 3.056, 6.736], [4.005, 0.021, 6.11], [8.534, 5.243, 2.149], [2.058, 5.201, 4.164], [0.505, 4.819, 1.53], [7.482, 8.935, 9.346], [4.989, 8.769, 8.242], [8.666, 8.298, 4.041], [8.959, 5.06, 10.126], [3.759, 3.321, 9.801], [3.242, 6.644, 1.784]], "Sn": [[7.435, 4.413, 0.766], [0.608, 7.223, 7.975], [8.159, 4.21, 8.341], [0.564, 6.387, 4.96], [2.64, 1.579, 6.114], [8.865, 1.237, 3.164], [5.292, 2.291, 10.632], [6.725, 9.067, 2.274], [4.383, 2.947, 3.054], [6.028, 10.268, 8.967], [2.744, 9.126, 5.81], [3.565, 10.38, 0.913], [5.415, 6.706, 4.76], [3.151, 4.733, 5.834], [0.28, 2.752, 7.945]], "Zn": [[10.503, 8.878, 3.694], [10.587, 10.384, 6.45], [5.592, 2.527, 7.323], [3.155, 5.088, 9.572], [8.082, 6.608, 3.313], [9.462, 9.652, 1.146], [1.498, 0.939, 2.893], [8.204, 1.253, 6.749], [5.568, 0.512, 4.985], [2.229, 2.686, 0.251], [4.959, 6.913, 0.884], [10.51, 3.181, 5.117], [1.248, 10.609, 9.537], [8.091, 6.569, 6.409], [5.609, 6.866, 8.0]]}}, "structure_relaxed_by_dft": {"cubic_cell_side_angstrom": 10.642, "positions_angstrom": {"Ga": [[7.984, 7.184, 10.128], [3.439, 8.202, 9.105], [6.965, 3.695, 4.845], [7.664, 9.273, 5.294], [8.635, 1.474, 10.371], [2.14, 5.227, 2.31], [2.596, 7.961, 2.892], [9.811, 4.037, 2.683], [0.124, 5.002, 10.357], [9.2, 9.302, 8.695]], "O": [[10.03, 1.736, 6.36], [6.599, 7.862, 6.012], [1.656, 1.249, 8.02], [1.513, 3.29, 6.188], [8.689, 9.8, 6.917], [5.156, 9.019, 0.935], [2.929, 1.937, 4.061], [6.094, 7.147, 2.876], [1.846, 0.886, 0.739], [7.169, 5.542, 4.884], [8.328, 3.064, 3.798], [7.237, 3.31, 6.691], [0.97, 8.365, 5.265], [10.379, 10.47, 2.686], [8.714, 2.664, 1.151], [9.661, 7.548, 9.339], [6.631, 3.582, 9.603], [8.249, 8.117, 1.223], [2.713, 9.763, 2.663], [1.648, 5.885, 6.626], [2.475, 9.16, 10.295], [4.224, 6.589, 9.564], [8.086, 0.468, 4.844], [1.488, 0.095, 5.366], [5.755, 2.318, 4.411], [0.017, 2.368, 3.234], [9.947, 4.464, 7.512], [9.896, 6.99, 6.46], [4.588, 5.99, 6.502], [8.993, 2.285, 8.737], [1.383, 6.072, 9.481], [2.479, 8.131, 7.54], [9.987, 4.937, 4.377], [2.993, 3.689, 1.797], [4.578, 1.322, 1.679], [3.633, 7.811, 4.523], [9.739, 10.6, 10.114], [0.363, 9.344, 8.107], [6.608, 6.177, 0.22], [4.383, 0.552, 9.757], [5.795, 3.542, 1.552], [6.342, 0.78, 7.333], [6.075, 9.599, 4.08], [0.824, 3.386, 9.764], [6.852, 0.984, 10.185], [7.807, 0.09, 1.887], [0.848, 7.264, 2.998], [4.61, 4.699, 4.23], [7.366, 6.079, 8.159], [3.943, 3.054, 6.723], [4.003, 0.023, 6.13], [8.513, 5.235, 2.135], [2.054, 5.194, 4.162], [0.504, 4.809, 1.519], [7.462, 8.919, 9.337], [4.969, 8.737, 8.229], [8.661, 8.281, 4.04], [8.934, 5.037, 10.104], [3.753, 3.297, 9.771], [3.244, 6.641, 1.78]], "Sn": [[7.416, 4.398, 0.761], [0.611, 7.208, 7.952], [8.147, 4.208, 8.322], [0.56, 6.375, 4.951], [2.64, 1.577, 6.107], [8.857, 1.238, 3.154], [5.276, 2.277, 10.607], [6.697, 9.064, 2.257], [4.381, 2.936, 3.047], [6.003, 10.239, 8.94], [2.754, 9.112, 5.811], [3.543, 10.363, 0.911], [5.408, 6.691, 4.746], [3.145, 4.723, 5.825], [0.286, 2.75, 7.929]], "Zn": [[10.49, 8.861, 3.686], [10.563, 10.379, 6.432], [5.583, 2.553, 7.387], [3.126, 5.054, 9.538], [8.078, 6.609, 3.286], [9.446, 9.625, 1.144], [1.499, 0.932, 2.91], [8.18, 1.27, 6.737], [5.581, 0.519, 5.032], [2.212, 2.684, 0.271], [4.951, 6.885, 0.887], [10.47, 3.178, 5.106], [1.245, 10.586, 9.523], [8.075, 6.572, 6.39], [5.588, 6.835, 7.988]]}}, "run_times": ["r²SCAN response to a field in our DFT code, 4 runs (98 to 100 atoms): 29 to 42 s each on one H100."]}